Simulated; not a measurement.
{"formula": "YPdAuZn", "space_group": "R3m", "property": "relaxed structure and formation energy", "method": {"name": "r²SCAN", "program": "dft", "known_error": "On alloys and other crystals with few anions or none in our tests, it missed measured formation enthalpies by 0.05 eV per atom and volumes by 1.5% on average. Its competing phases and elements may have used any of our builds. Put on one zero, their energies agreed within 0.13 meV per atom in nine of ten, but about one magnetic run in fifty ended in another state."}, "notes": ["A learned potential took the relaxation's first steps, and DFT finished it. No distortion of lower symmetry was looked for, except any that an order of spins or orbitals brings, so the crystal may be unstable against one.", "The values with spin–orbit coupling rest on a further run, with no atom moved. All the others leave it out.", "The hull is built from a list of measured and predicted phases of these elements, in the same method. Most of those were relaxed by a learned potential and then loosely by DFT, which in a few left the potential's cell as it was.", "In our tests the cohesive energies of 22 transition metals missed by 0.4 eV per atom on average, and a compound carries its elements' errors in proportion.", "The states at the Fermi level are averaged over about 0.1 eV.", "The formation energy is relative to hcp Y (ferromagnetic in r²SCAN, unlike the real metal; the moments lower that metal by about 40 meV per Y atom), fcc Pd (ferromagnetic in r²SCAN, unlike the real metal; the moments lower that metal by about 10 meV per Pd atom), fcc Au and hcp Zn.", "Our list of phases has no other structure of this formula, so none was compared."], "structure": {"cell": {"a": 4.444, "c": 13.562}, "sites": [["Y", "3a", 0, 0, 0], ["Pd", "3a", 0, 0, 0.2161], ["Au", "3a", 0, 0, 0.7814], ["Zn", "3a", 0, 0, 0.5134]], "relaxed_in": "r²SCAN", "before_relaxation": {"source": "a calculated one from the Alexandria database", "space_group": "R3m", "cell": {"a": 4.512, "c": 13.432}, "sites": [["Y", "3a", 0, 0, 0], ["Pd", "3a", 0, 0, 0.2191], ["Au", "3a", 0, 0, 0.7786], ["Zn", "3a", 0, 0, 0.5129]]}}, "values": {"formation_energy_eV_per_atom": -0.73, "energy_above_hull_meV_per_atom": 70, "cohesive_energy_eV_per_atom": 4.01, "band_gap_eV": 0.0, "states_at_fermi_level_per_eV_per_atom": 0.5, "unenhanced_sommerfeld_coefficient_mJ_per_K2_per_mol_of_atoms": 1.18, "density_g_per_cm3": 9.83, "volume_Å3_per_atom": 19.33, "magnetic_order": "none", "formation_energy_with_spin_orbit_eV_per_atom": -0.74, "band_gap_with_spin_orbit_eV": 0.0, "states_at_fermi_level_with_spin_orbit_per_eV_per_atom": 0.48, "dimensions_of_bonding": 3, "is_polar": true, "nearest_neighbours_Å": {"Pd–Zn": 2.61, "Au–Zn": 2.71, "Y–Pd": 2.93}, "neighbours": {"Y": "4 Pd (1 at 2.93 and 3 at 3.02 Å), 4 Au (1 at 2.96 and 3 at 3.00 Å) and 3 Zn at 3.30 Å", "Pd": "3 Zn at 2.61 Å, 3 Au at 2.91 Å and 4 Y (1 at 2.93 and 3 at 3.02 Å)", "Au": "3 Zn at 2.71 Å, 3 Pd at 2.91 Å and 4 Y (1 at 2.96 and 3 at 3.00 Å)", "Zn": "3 Pd at 2.61 Å, 3 Au at 2.71 Å and 3 Y at 3.30 Å"}, "lowest_mixture_of_other_formulas": [{"formula": "YAu2", "space_group": "I4/mmm", "share_of_atoms": 0.375, "formation_energy_eV_per_atom": -0.919, "structure_is_from": "the Materials Project"}, {"formula": "YPd2Zn3", "space_group": "P6/mmm", "share_of_atoms": 0.375, "formation_energy_eV_per_atom": -0.668, "structure_is_by_analogy": true}, {"formula": "YPd2Zn", "space_group": "P6_3/mmc", "share_of_atoms": 0.25, "formation_energy_eV_per_atom": -0.82, "structure_is_by_analogy": true}], "energy_above_that_mixture_meV_per_atom": 70}, "notes_on_the_results": {"notes": ["No lower state came from starting with parallel or opposed spins."]}, "run_times": {"relaxation_and_ground_state": ["The learned potential PET-MAD, first guess at the structure, which DFT may not use (4 atoms): 12 s on 4 vCPUs (Intel Xeon).", "r²SCAN single point, 8 runs: from 7 s (4 atoms, 8×8×8 k-mesh, light settings) to 33 s (8 atoms, 224 k-points, spin-polarised, light settings) on 4 vCPUs (AMD EPYC), summing to 1.7 min.", "r²SCAN single point (8 atoms, 256 k-points, spin-polarised, light settings): 16 s on 16 vCPUs (AMD EPYC).", "r²SCAN relaxation (4 atoms, 675 k-points, 5 steps): 12 s on 4 vCPUs (AMD EPYC).", "r²SCAN relaxation (4 atoms, 2,700 k-points, 4 steps): 12 s on 16 vCPUs (AMD EPYC).", "r²SCAN single point with band energies (4 atoms, 675 k-points, bands at 292 k-points): 21 s on 4 vCPUs (AMD EPYC).", "r²SCAN single point with density of states (4 atoms, 2,000 k-points): 28 s on 4 vCPUs (AMD EPYC).", "r²SCAN+SOC single point with density of states (4 atoms, 2,000 k-points): 24 s on 16 vCPUs (AMD EPYC).", "Together these used 25 vCPU-minutes."]}}